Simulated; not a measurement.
{"material": "amorphous SiO₂/largely crystalline HfO₂ with an oxide layer of 50% La and 50% Mg", "family": "dipole layers between amorphous silica and largely crystalline hafnia", "design": {"dopant": "La", "codopant": "Mg", "share": 50}, "added_cations_1e14_per_cm2": {"La": 3.63, "Mg": 3.63}, "method": "Learned potentials made this structure. NEP89 quenched the two films, and PET-MAD relaxed them, and then, with every mass set to 25 u, melted the middle of the stack at 5000 K, held it at 3200 K for 4.5 ps, cooled it to 1400 K in 9 ps and then to 100 K, and relaxed it. r²SCAN at 500 eV (PAW, Γ point, dipole correction) then relaxed it for up to 12 steps, towards 0.12 eV/Å. Atoms tagged 0 stayed where the potentials put them, and those tagged 2 moved as one body. The undoped stacks' and crystalline oxides' values were calculated beforehand in the DFT code, with the same PAW files. A threshold shift is the vacuum step of a blank, which is the same stack with a layer of HfO₂, less this stack's.", "check_against_measurements": "This method missed its check: for six elements, differences between mean shifts were 0.32 V off, where 0.25 was allowed and predicting no change gives 0.44. That supports a large change's direction, and not its size. The other quantities are unchecked.", "limits": "There is no silicon channel, gate metal or fixed charge, and the layer was put at the interface by hand. The potentials have no explicit long-range electrostatics. PET-MAD's energies favour large dipoles more than r²SCAN's do, so it probably exaggerates differences between layers. The slab's free faces can set its gap. The melt's height is fixed by an assumed volume for each oxide, which the added thickness mostly repeats.", "note": "This is one small glass. Its step scatters from glass to glass by 0.6 to 1.2 V, depending on the layer, so only the mean of many is a prediction. A state's shares are as the DFT code divides it among the atoms, and another division would give other shares.", "zero_of_the_shifts": "The blank only adds HfO₂ to HfO₂, which should shift nothing, yet its vacuum step lies 0.26 ± 0.05 V from that of the stack with no layer, for an unknown cause. So the zero of these shifts is unsure by about that much, and those from the blank were mostly more negative than the measured ones.", "threshold_shift_of_all_cells_V": {"mean": -0.512, "standard_error": 0.077, "cells": 128, "mean_from_the_stack_with_no_layer": -0.247}, "r2SCAN": {"vacuum_step_hafnia_less_silica_eV": -0.609, "slab_gap_eV": 4.153, "highest_filled_state_shares": {"O": 0.95, "Si": 0.02, "Hf": 0.01, "La": 0.02, "Mg": 0.0}, "lowest_empty_state_shares": {"O": 0.4, "Si": 0.0, "Hf": 0.6, "La": 0.0, "Mg": 0.0}, "threshold_shift_V": -0.911, "largest_force_left_eV_per_angstrom": 0.062, "dopants": {"La": {"effective_coordination_number": 5.38, "oxygen_bond_angstrom": 2.443, "share_of_its_oxygens_on_Si": 0.61, "share_of_its_oxygens_on_Hf": 0.56}, "Mg": {"effective_coordination_number": 4.42, "oxygen_bond_angstrom": 2.028, "share_of_its_oxygens_on_Si": 0.44, "share_of_its_oxygens_on_Hf": 0.56}}, "Si_O_Si_bridges": 40, "oxygens_on_one_Si": 15, "O_O_bonds": 0}, "structure_from_the_learned_potentials": {"cell_angstrom": [10.5, 10.5, 29.0], "elements": "O Si O Si O O O Si O O Si Si O O Si Si O Si O Si O O O O O O Si O O Si Si O Si O O O O O O O O O Si O Si Si Si Si O O O O O O O O Si Si O O O O Si Si O O Si O O O O Si O O Hf O Hf O O O O O O O Hf Hf O Hf O O O O O O O O O O O Hf O Hf O O O Hf Hf O Hf O Hf O O O O Hf O O O O O Hf Hf Hf O Hf O Hf O O O O O Hf Hf O Hf Hf Hf O Hf O Hf O O O La O O O Mg O Mg La Mg O O Mg O La La O", "tags": "100110101110011100010110001110011100100000011001011110001000101100111110121121111111111222122111222222212111222122212121222111112221211222211122111111111111111111", "positions_angstrom": [[5.586, 0.978, 14.935], [8.084, 5.656, 6.657], [2.458, 1.23, 7.853], [1.123, 0.823, 12.463], [4.191, 6.081, 9.943], [4.621, 7.228, 5.562], [2.45, 2.901, 9.92], [8.967, 0.831, 7.241], [3.946, 6.937, 12.497], [5.82, 8.201, 10.574], [2.858, 3.165, 11.472], [7.81, 8.662, 6.858], [7.625, 8.585, 8.492], [8.39, 7.114, 10.478], [3.254, 6.203, 11.282], [6.205, 8.824, 9.248], [8.011, 5.58, 8.286], [2.859, 3.557, 5.824], [8.404, 7.239, 6.33], [9.102, 8.132, 11.511], [5.014, 1.647, 7.3], [2.071, 10.209, 13.147], [10.366, 1.057, 13.475], [6.356, 9.006, 6.226], [0.539, 3.223, 8.022], [4.599, 8.04, 8.025], [5.878, 2.159, 11.481], [8.793, 4.655, 10.578], [4.39, 4.941, 16.595], [5.016, 5.669, 5.976], [3.93, 6.607, 8.452], [5.343, 8.973, 13.636], [1.251, 7.379, 9.314], [2.664, 4.748, 11.722], [9.648, 1.973, 6.293], [4.716, 5.544, 7.554], [0.822, 0.521, 10.861], [10.43, 6.488, 9.009], [6.643, 5.344, 5.892], [5.637, 10.237, 8.815], [2.336, 6.854, 8.209], [2.965, 3.714, 7.436], [6.07, 1.26, 8.447], [7.06, 3.151, 11.906], [2.978, 4.826, 15.757], [10.417, 3.417, 6.503], [4.815, 8.59, 6.496], [8.237, 8.612, 14.222], [9.85, 0.458, 8.536], [9.304, 9.486, 10.631], [6.04, 0.75, 12.298], [9.117, 4.341, 13.186], [1.984, 7.112, 10.746], [3.967, 4.629, 5.229], [7.546, 1.38, 7.8], [0.984, 8.976, 9.101], [5.981, 10.433, 13.721], [3.644, 0.997, 6.711], [3.87, 9.921, 6.281], [9.304, 4.615, 6.272], [4.382, 2.724, 11.757], [1.226, 3.705, 5.52], [8.961, 5.921, 9.573], [7.988, 4.493, 12.026], [8.76, 9.914, 6.454], [3.258, 1.998, 5.464], [0.01, 10.132, 9.772], [10.412, 7.588, 12.215], [5.983, 2.018, 9.852], [7.923, 8.403, 12.612], [6.336, 0.004, 17.89], [2.073, 2.758, 8.388], [7.519, 7.383, 14.971], [3.216, 9.118, 21.949], [10.207, 0.194, 15.443], [0.302, 10.138, 18.864], [1.464, 8.004, 22.235], [1.498, 7.785, 20.108], [8.761, 10.042, 16.76], [3.228, 7.676, 18.063], [2.809, 6.323, 15.051], [3.173, 2.675, 18.045], [9.921, 4.815, 18.724], [1.725, 5.207, 19.598], [3.397, 1.416, 19.648], [3.262, 6.503, 19.694], [8.481, 7.454, 19.933], [10.215, 0.091, 23.337], [8.463, 4.189, 23.763], [4.962, 4.188, 23.771], [1.454, 2.279, 20.072], [8.466, 1.383, 23.712], [1.467, 9.443, 23.761], [4.925, 7.857, 20.138], [1.587, 4.651, 16.686], [1.377, 9.471, 16.041], [10.214, 9.119, 21.948], [8.463, 9.441, 23.763], [4.964, 6.631, 23.714], [3.216, 5.338, 23.339], [10.211, 1.341, 21.753], [3.216, 0.088, 23.34], [1.461, 6.632, 23.706], [9.807, 8.846, 14.488], [1.46, 1.384, 23.71], [9.971, 1.224, 19.682], [10.366, 6.519, 19.601], [8.856, 1.867, 15.66], [6.715, 0.089, 23.34], [3.217, 3.869, 21.948], [8.463, 2.753, 22.237], [8.332, 0.004, 19.675], [6.71, 3.87, 21.95], [3.216, 1.342, 21.757], [4.965, 9.44, 23.767], [1.287, 3.664, 18.374], [6.709, 6.592, 21.758], [5.055, 2.606, 20.002], [6.712, 9.12, 21.947], [2.993, 10.406, 18.339], [10.214, 6.591, 21.753], [8.463, 8.004, 22.237], [6.713, 5.338, 23.341], [1.522, 8.875, 17.937], [6.202, 7.689, 17.912], [7.26, 0.846, 16.278], [4.974, 0.084, 19.948], [4.84, 9.204, 18.404], [1.467, 4.19, 23.763], [3.216, 6.592, 21.756], [4.968, 1.382, 23.716], [8.357, 2.542, 20.099], [8.466, 6.63, 23.707], [8.526, 3.767, 17.643], [6.554, 6.528, 19.497], [10.215, 3.867, 21.948], [4.964, 8.002, 22.238], [1.466, 2.753, 22.236], [10.215, 5.338, 23.336], [1.826, 2.332, 12.41], [6.707, 1.228, 19.578], [4.42, 9.324, 16.384], [4.963, 2.752, 22.24], [6.713, 1.344, 21.756], [2.823, 3.511, 14.83], [7.115, 4.973, 18.408], [1.651, 8.003, 13.679], [6.873, 2.415, 17.677], [4.83, 5.348, 19.515], [7.513, 10.11, 14.411], [5.936, 7.45, 12.329], [7.05, 5.688, 12.638], [5.185, 3.921, 18.202], [0.241, 3.38, 14.634], [8.904, 9.031, 18.465], [1.09, 1.585, 15.874], [10.158, 2.436, 18.064], [8.122, 5.571, 14.44], [8.88, 4.605, 15.944], [5.027, 7.312, 15.714], [3.23, 1.006, 15.932], [10.388, 7.659, 17.983]]}, "structure_after_r2SCAN": {"cell_angstrom": [10.5, 10.5, 29.0], "elements": "O Si O Si O O O Si O O Si Si O O Si Si O Si O Si O O O O O O Si O O Si Si O Si O O O O O O O O O Si O Si Si Si Si O O O O O O O O Si Si O O O O Si Si O O Si O O O O Si O O Hf O Hf O O O O O O O Hf Hf O Hf O O O O O O O O O O O Hf O Hf O O O Hf Hf O Hf O Hf O O O O Hf O O O O O Hf Hf Hf O Hf O Hf O O O O O Hf Hf O Hf Hf Hf O Hf O Hf O O O La O O O Mg O Mg La Mg O O Mg O La La O", "tags": "100110101110011100010110001110011100100000011001011110001000101100111110121121111111111222122111222222212111222122212121222111112221211222211122111111111111111111", "positions_angstrom": [[5.447, 1.294, 14.666], [8.084, 5.656, 6.657], [2.458, 1.23, 7.853], [1.093, 0.947, 12.362], [4.162, 6.112, 9.953], [4.621, 7.228, 5.562], [2.448, 2.95, 9.907], [8.967, 0.831, 7.241], [3.955, 7.005, 12.502], [5.793, 8.191, 10.542], [2.807, 3.268, 11.456], [7.81, 8.662, 6.858], [7.625, 8.585, 8.492], [8.383, 7.174, 10.441], [3.233, 6.291, 11.306], [6.194, 8.819, 9.231], [8.011, 5.58, 8.286], [2.859, 3.557, 5.824], [8.404, 7.239, 6.33], [9.028, 8.211, 11.492], [5.014, 1.647, 7.3], [2.146, 10.52, 13.186], [10.201, 0.943, 13.168], [6.356, 9.006, 6.226], [0.539, 3.223, 8.022], [4.599, 8.04, 8.025], [5.818, 2.27, 11.396], [8.764, 4.71, 10.577], [4.099, 5.462, 16.508], [5.016, 5.669, 5.976], [3.93, 6.607, 8.452], [5.172, 9.196, 13.528], [1.251, 7.385, 9.31], [2.626, 4.838, 11.705], [9.648, 1.973, 6.293], [4.716, 5.544, 7.554], [0.93, 0.538, 10.771], [10.43, 6.488, 9.009], [6.643, 5.344, 5.892], [5.637, 10.237, 8.815], [2.336, 6.854, 8.209], [2.965, 3.714, 7.436], [6.07, 1.26, 8.447], [6.982, 3.258, 11.858], [2.73, 5.198, 15.651], [10.417, 3.417, 6.503], [4.815, 8.59, 6.496], [7.993, 8.76, 14.15], [9.85, 0.458, 8.536], [9.317, 9.555, 10.631], [6.015, 0.824, 12.111], [8.946, 4.56, 13.189], [1.953, 7.174, 10.757], [3.967, 4.629, 5.229], [7.546, 1.38, 7.8], [0.984, 8.976, 9.101], [5.861, 10.632, 13.576], [3.644, 0.997, 6.711], [3.87, 9.921, 6.281], [9.304, 4.615, 6.272], [4.325, 2.8, 11.751], [1.226, 3.705, 5.52], [8.955, 5.96, 9.568], [7.878, 4.615, 11.975], [8.76, 9.914, 6.454], [3.258, 1.998, 5.464], [0.036, 10.147, 9.756], [10.298, 7.657, 12.252], [5.925, 2.126, 9.777], [7.801, 8.527, 12.53], [6.089, 0.516, 17.73], [2.073, 2.758, 8.388], [7.158, 7.558, 14.822], [2.888, 9.823, 21.778], [9.885, 0.467, 15.17], [0.01, 10.808, 18.719], [1.136, 8.709, 22.063], [1.187, 8.503, 19.939], [8.499, 10.554, 16.643], [2.902, 8.298, 17.87], [2.546, 6.646, 14.875], [2.854, 3.452, 18.043], [9.596, 5.458, 18.7], [1.397, 5.932, 19.443], [3.072, 2.056, 19.46], [2.936, 7.206, 19.545], [8.142, 8.136, 19.779], [9.887, 0.796, 23.166], [8.136, 4.894, 23.592], [4.634, 4.893, 23.6], [1.106, 2.936, 19.926], [8.138, 2.088, 23.541], [1.139, 10.148, 23.59], [4.599, 8.559, 19.961], [1.28, 5.123, 16.508], [1.109, 9.802, 15.842], [9.886, 9.824, 21.777], [8.135, 10.146, 23.592], [4.636, 7.336, 23.542], [2.888, 6.043, 23.168], [9.884, 2.046, 21.582], [2.888, 0.793, 23.169], [1.133, 7.338, 23.535], [9.532, 8.934, 14.54], [1.132, 2.089, 23.539], [9.68, 1.887, 19.503], [10.052, 7.201, 19.465], [8.608, 2.143, 15.187], [6.387, 0.794, 23.168], [2.889, 4.574, 21.777], [8.135, 3.458, 22.066], [8.043, 0.666, 19.577], [6.382, 4.575, 21.779], [2.888, 2.047, 21.586], [4.637, 10.145, 23.596], [0.973, 4.334, 18.302], [6.381, 7.297, 21.586], [4.766, 3.241, 19.827], [6.384, 9.825, 21.776], [2.693, 11.058, 18.096], [9.886, 7.296, 21.582], [8.135, 8.709, 22.066], [6.385, 6.043, 23.17], [1.218, 9.513, 17.797], [5.834, 8.244, 17.731], [7.038, 1.326, 16.085], [4.646, 0.739, 19.735], [4.517, 9.836, 18.182], [1.139, 4.896, 23.592], [2.888, 7.297, 21.585], [4.64, 2.088, 23.544], [8.046, 3.239, 19.865], [8.138, 7.335, 23.536], [8.159, 4.378, 17.756], [6.208, 7.192, 19.361], [9.888, 4.572, 21.777], [4.636, 8.707, 22.067], [1.138, 3.458, 22.065], [9.887, 6.044, 23.165], [1.725, 2.473, 12.366], [6.394, 1.818, 19.386], [4.14, 9.849, 16.157], [4.636, 3.457, 22.069], [6.385, 2.049, 21.584], [2.668, 3.81, 14.836], [6.695, 5.565, 18.346], [1.387, 8.303, 13.741], [6.729, 2.875, 17.484], [4.478, 6.029, 19.464], [7.342, 10.282, 14.318], [5.846, 7.555, 12.321], [6.897, 5.804, 12.507], [4.722, 4.57, 18.194], [-0.097, 3.752, 14.804], [8.612, 9.678, 18.377], [0.767, 1.825, 15.63], [9.894, 3.076, 17.842], [7.797, 5.753, 14.356], [8.544, 4.954, 15.942], [4.737, 7.745, 15.593], [2.948, 1.305, 15.38], [10.073, 8.296, 17.844]]}, "run_times": ["melt and quench of 2 cells with the learned potential PET-MAD, 64 runs (162 atoms): 2,331 to 4,431 s each on 4 vCPUs (AMD EPYC, Intel Xeon).", "r²SCAN relaxation, 128 runs (162 atoms): 132 to 919 s each on 16 vCPUs (AMD EPYC, Intel Xeon).", "HSE06 single point, 4 runs (162 atoms): 407 to 680 s each on 16 vCPUs (AMD EPYC, Intel Xeon)."]}